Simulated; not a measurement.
{"formula": "LiY(BH4)4", "space_group": "P-42m", "property": "dielectric response", "method": {"name": "r²SCAN perturbation theory for the field, and r²SCAN+rVV10 finite displacements for the vibrations, at 0 K", "program": "dft", "known_error": "In our tests against measurements, in r²SCAN, electronic permittivities of main-group and closed-shell compounds were typically 4% too high (65 crystals), and static ones under 20 were 4% off (85, mostly measured at room temperature)."}, "notes": ["Harmonic stretches of bonds to H lie several per cent above the real ones.", "The indices and the reflectance, at normal incidence, hold well below the gap and above the vibrations, and the polarisability is by Clausius and Mossotti's relation. A single permittivity is a mean over directions, and the single index and the reflectance follow from the mean electronic permittivity. The principal indices are listed lowest first, and the birefringence is their spread.", "Tensors have x along a and y in the plane of a and b, and a Born tensor is that of the atom at its site's listed position, with a row for each direction of the field. An element's sites are numbered in the structure's order.", "The listed frequencies are harmonic, at Γ and transverse, with each degenerate set given once. Stability away from Γ wasn't calculated.", "The static permittivity is for a cell that keeps its shape, so it leaves out any part from a piezoelectric strain.", "The remaining notes are on the crystal's structure and ground state.", "The gap in r²SCAN+rVV10 is typically 20 to 30% too narrow, by our tests."], "caution": "Some of these results are doubtful; see the notes after them.", "structure": {"cell": {"a": 6.128, "c": 5.538}, "sites": [["Li", "1a", 0, 0, 0], ["Y", "1d", 0.5, 0.5, 0], ["B", "4n", 0.2517, 0.2517, 0.2197], ["H", "4n", 0.131, 0.131, 0.3258], ["H", "4n", 0.2344, 0.2344, 0.9974], ["H", "8o", 0.2131, 0.4442, 0.2664]], "relaxed_in": "r²SCAN+rVV10", "starting_structure": "a calculated one from the Materials Project"}, "values": {"static_permittivity": 4.03, "electronic_permittivity": 2.52, "ionic_permittivity": 1.5, "refractive_index": 1.59, "principal_refractive_indices": [1.539, 1.612, 1.612], "birefringence": 0.073, "reflectance_below_the_gap": 0.052, "electronic_polarisability_Å3_per_formula_unit": 16.7, "static_permittivity_tensor": [[4.44, 0, 0], [0, 4.44, 0], [0, 0, 3.2]], "electronic_permittivity_tensor": [[2.6, 0, 0], [0, 2.6, 0], [0, 0, 2.37]], "born_charges_e": [{"site": "Li", "mean": 1.13, "tensor": [[1.33, 0, 0], [0, 1.33, 0], [0, 0, 0.73]]}, {"site": "Y", "mean": 2.73, "tensor": [[2.97, 0, 0], [0, 2.97, 0], [0, 0, 2.23]]}, {"site": "B", "mean": 0.05, "tensor": [[0.04, -0.01, 0.01], [-0.01, 0.04, 0.01], [0.01, 0.01, 0.06]]}, {"site": "H1", "mean": -0.17, "tensor": [[-0.21, -0.17, 0.08], [-0.17, -0.21, 0.08], [0.04, 0.04, -0.1]]}, {"site": "H2", "mean": -0.32, "tensor": [[-0.26, -0.17, 0.06], [-0.17, -0.26, 0.06], [0.01, 0.01, -0.44]]}, {"site": "H3", "mean": -0.26, "tensor": [[-0.18, -0.14, 0.07], [-0.05, -0.47, 0], [0.07, 0.06, -0.13]]}], "infrared_active_frequencies_cm-1": [84, 119, 180, 217, 244, 301, 426, 427, 476, 558, 582, 1071, 1115, 1131, 1198, 1204, 1251, 1353, 1362, 2269, 2276, 2330, 2336, 2354, 2566, 2578], "permittivity_that_each_adds": [0.0, 0.03, 0.3, 0.01, 0.17, 0.54, 0.06, 0.29, 0.0, 0.01, 0.0, 0.0, 0.0, 0.0, 0.01, 0.03, 0.0, 0.01, 0.0, 0.0, 0.01, 0.01, 0.0, 0.01, 0.01, 0.0], "other_optical_frequencies_cm-1": [36, 179, 217, 225, 228, 458, 474, 512, 611, 1065, 1071, 1116, 1233, 1237, 1265, 1371, 2276, 2340, 2344, 2366, 2587], "highest_polar_longitudinal_frequency_cm-1": 2579}, "ground_state": {"method": "r²SCAN+rVV10", "program": "dft", "energy_above_hull_meV_per_atom": 15, "magnetic_order": "none"}, "notes_on_the_results": {"notes": ["Of the 1.50 that the ions add to the mean permittivity, 0.54 comes from the vibration at 301 cm⁻¹ (kinetic energy 91% Li), 0.30 from that at 180 cm⁻¹ (52% B, 27% H and 21% Y) and 0.29 from that at 427 cm⁻¹ (60% B, 22% H and 18% Y). The polar vibrations' mean frequency, weighted by what each adds and taken over inverse squares, is 271 cm⁻¹. That leaves out those under 180 cm⁻¹, which together add only 0.04.", "The lowest optical vibration's kinetic energy is 65% B and 35% H, and the highest one's 91% H.", "The lowest vibration at Γ, at 36 cm⁻¹, is too near zero to tell whether the crystal would distort.", "The stiffness against its softest strain is too small, or too uncertain, to tell whether the structure is mechanically stable.", "The remaining notes are on the crystal's structure and ground state.", "The crystal's relaxation began in space group P-42c with 44 atoms in the primitive cell, and ended within 0.03 Å of the higher symmetry of space group P-42m."]}, "run_times": {"this_property": ["r²SCAN+rVV10 finite-difference Γ-point phonons with their ground state (22 atoms, 48 k-points): 29 s on 16 vCPUs (AMD EPYC).", "r²SCAN DFPT permittivity and Born charges with their ground state (22 atoms, 48 k-points, further k-points of its own for the field's response): 8 s on 16 vCPUs (AMD EPYC).", "Together these used 9.9 vCPU-minutes."]}}